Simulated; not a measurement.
{"formula": "Tl3OBr", "space_group": "P6_3/mmc", "property": "effective masses", "method": {"name": "r²SCAN+rVV10 without spin–orbit coupling or phonons, as the bare bands' conductivity masses, averaged over each edge's carriers at 300 K", "program": "The DFT code and BoltzTraP2 26.3.1", "known_error": "Without spin–orbit coupling, masses in compounds of Tl, Pb, Bi, Po or At can be far off, and in our tests on two lead chalcogenides were about four times the measured ones or more."}, "notes": ["A carrier's mass is the harmonic mean over directions.", "The distance to the next band is the least at one k-point, among the states within 0.1 eV of the edge.", "Spin–orbit coupling on its heavy atoms can change the masses markedly.", "The remaining notes are on the crystal's structure and ground state.", "The gap in r²SCAN+rVV10 is typically 20 to 30% too narrow, by our tests.", "With spin–orbit coupling a gap in r²SCAN+rVV10 is usually too narrow, so it needn't be nearer the real one than the gap without."], "values": {"electron_mass_mₑ": 0.28, "electron_masses_by_direction_mₑ": {"in the ab plane": 0.2, "along c": 2.1}, "electron_density_of_states_mass_mₑ": 0.85, "effective_density_of_conduction_states_at_300_K_per_cm3": 2e+19, "conduction_bottom_at": "M", "distance_to_the_next_conduction_band_eV": 0.31, "hole_mass_mₑ": 0.43, "hole_masses_by_direction_mₑ": {"in the ab plane": 0.34, "along c": 0.88}, "hole_density_of_states_mass_mₑ": 1.1, "effective_density_of_valence_states_at_300_K_per_cm3": 2.8e+19, "valence_top_at": "M", "distance_to_the_next_valence_band_eV": 0.42}, "structure": {"cell": {"a": 6.972, "c": 6.297}, "sites": [["Tl", "6h", 0.8357, 0.6714, 0.25], ["O", "2a", 0, 0, 0], ["Br", "2c", "1/3", "2/3", 0.25]], "relaxed_in": "r²SCAN+rVV10", "starting_structure": "a calculated one, made by putting other elements into a structure from the Materials Project or the Crystallography Open Database and relaxing it with the learned potential PET-OMat"}, "ground_state": {"method": "r²SCAN+rVV10", "program": "dft", "energy_above_hull_meV_per_atom": 10, "magnetic_order": "none"}, "run_times": {"this_property": ["r²SCAN+rVV10 single point with band energies (10 atoms, 4×4×4 k-mesh, bands at 28 k-points): 15 s on 4 vCPUs (Intel Xeon).", "r²SCAN+rVV10 single point with band energies, 5 runs (10 atoms, 4×4×4 k-mesh): from 7 s (bands at 122 k-points) to 15 s (bands at 320 k-points) on 16 vCPUs (Intel Xeon), summing to 53 s.", "BoltzTraP2, band interpolation and Boltzmann transport (10 atoms, 4 bands, 458 irreducible k-points): 16 s on 4 vCPUs (Intel Xeon).", "Together these used 16 vCPU-minutes."]}}